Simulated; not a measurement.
{"formula": "Rb2HfI5Br", "space_group": "I4mm", "property": "orbital make-up of the electronic states", "method": {"name": "r²SCAN+rVV10, with Löwdin's projections of the states", "program": "our DFT code", "known_error": "In our tests on 61 crystals, our DFT code and VASP agreed within 0.05 eV on a centre and 1 point on a share nine times in ten, but another choice of orbitals often changes a share by 10 to 60% of itself, and typically moves a centre by 0.1 eV, or by 0.3 for an early metal's d and 0.7 for a metal's p."}, "notes": ["Our DFT code projects the states on free atoms' orbitals, made orthogonal by Löwdin's method, and our own script averages over energy, so counts and shares are approximate.", "A shell's centre is the mean energy of the middle 80% of its filled states, over all its element's atoms, and its marks are the means around their 10% and 90% points. Its count includes its share of the bonds, so a formally empty shell has one too.", "Energies are from the valence-band top, and states are counted down to −17 eV. A shell may have gaps between its marks, so its centre is a mean and needn't be a level. Weight in a distant band can pull a mark far out, and the centre too.", "The shares of the highest filled and the lowest empty state are means over any states that are degenerate with them. Those within 0.3 eV can differ, since a flatter band nearby can outweigh that state.", "The rest of the states lies in shells that aren't named, such as most elements' outer s, or in no orbital, as between the atoms. Most metals' empty p shells aren't projected on, so their neighbours' counts and shares take in part of that weight.", "These states are calculated without spin–orbit coupling, which would split Br 4p, Hf 5d, I 5p and Rb 4p.", "The remaining notes are on the crystal's structure and ground state.", "The gap of a halide in r²SCAN+rVV10 is typically 25 to 35% too narrow, by our tests.", "With spin–orbit coupling a gap in r²SCAN+rVV10 is usually too narrow, so it needn't be nearer the real one than the gap without."], "values": {"filled_shells": {"Rb 4p": {"electrons_per_atom": 6.0, "centre_eV": -10.43, "lower_mark_eV": -10.5, "upper_mark_eV": -10.4}, "Hf 5d": {"electrons_per_atom": 2.6, "centre_eV": null, "lower_mark_eV": null, "upper_mark_eV": -1.7}, "I 5p": {"electrons_per_atom": 5.4, "centre_eV": -1.61, "lower_mark_eV": -3.0, "upper_mark_eV": -0.4}, "Br 4p": {"electrons_per_atom": 5.4, "centre_eV": -2.38, "lower_mark_eV": -3.6, "upper_mark_eV": -0.9}}, "shares_within_0.3_eV_of_the_valence_band_top_percent": {"I 5p": 97, "Br 4p": 2, "the rest": 1}, "shares_within_0.3_eV_of_the_conduction_band_bottom_percent": {"Hf 5d": 78, "I 5p": 12, "Br 4p": 2, "the rest": 8}, "shares_of_the_highest_filled_state_percent": {"I 5p": 97, "Br 4p": 2}, "shares_of_the_lowest_empty_state_percent": {"Hf 5d": 81, "I 5p": 9, "the rest": 10}}, "structure": {"cell": {"a": 8.13, "c": 11.049}, "sites": [["Rb", "4b", 0, 0.5, 0], ["Hf", "2a", 0, 0, 0.245], ["I", "2a", 0, 0, 0.5012], ["I", "8c", 0.2475, 0.2475, 0.2501], ["Br", "2a", 0, 0, 0.0115]], "relaxed_in": "r²SCAN+rVV10", "starting_structure": "a calculated one from the Alexandria database"}, "ground_state": {"method": "r²SCAN+rVV10", "program": "our DFT code", "energy_above_hull_meV_per_atom": 12, "magnetic_order": "none"}, "notes_on_the_results": {"notes": ["Part of Hf 5d lies far down, among the s bands, which pull its lower mark down to −9.5 eV, and can pull its centre too, which comes out at −3.01 eV, so neither is given as a value.", "The highest energy at which Rb 4p holds most of the states is −10.37 eV, and the next band begins 5.90 eV above that."]}, "run_times": {"this_property": ["Our DFT code, r²SCAN+rVV10 single point with density of states (9 atoms, 5×5×5 k-mesh, 10×10×10 k-mesh for the density of states): 46 s on 16 vCPUs (Intel Xeon)."]}}